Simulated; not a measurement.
{"formula": "Li2BaNpF8", "space_group": "C2", "property": "relaxed structure and formation energy", "method": {"name": "r²SCAN", "program": "dft", "known_error": "On compounds of Pa to Cm in our tests, with or without rVV10, it missed over 50 measured formation enthalpies by 0.07 to 0.08 eV per atom and 147 volumes by 2.2% on average."}, "notes": ["A learned potential took the relaxation's first steps, and DFT finished it. No distortion of lower symmetry was looked for, except any that an order of spins or orbitals brings, so the crystal may be unstable against one.", "The values with spin–orbit coupling rest on a further run, with no atom moved and the spins started along c. All the others leave it out. With Pa to Cm we haven't tested the coupling's effect on the formation energy against measurement, and it can differ much between functionals and between programs.", "The hull is built from a list of measured and predicted phases of these elements, in the same method. Most of those were relaxed by a learned potential and then loosely by DFT, which in a few left the potential's cell as it was.", "In our tests the cohesive energies of Th to Cm missed by up to 1 eV per atom.", "A label such as Li1 counts that element's sites, in the structure's order.", "The formation energy is relative to bcc Li, bcc Ba, α-Np and F₂ molecules.", "Our list of phases has no other structure of this formula, so none was compared.", "A partly filled 5f shell has several states in r²SCAN, and a calculation can end in one that is up to 0.1 eV per atom above the lowest, with another gap and another ranking of the magnetic orders.", "The moments on neptunium are the spins alone, without the orbital moment, which opposes the spin and is usually as large or larger. The real moments on neptunium, and their order, may be quite different, or they may vanish.", "Neptunium has no stable isotope, so this crystal is radioactive.", "With spin–orbit coupling a gap in r²SCAN is usually too narrow, so it needn't be nearer the real one than the gap without.", "r²SCAN can choose the wrong magnetic order, or give one to a crystal that really has none."], "caution": "Some of these results are doubtful; see the notes after them.", "structure": {"cell": {"a": 7.486, "b": 11.884, "c": 5.27, "beta": 134.04}, "sites": [["Li", "2a", 0, 0, 0], ["Li", "2b", 0, 0.2376, 0.5], ["Ba", "2a", 0, 0.4937, 0], ["Np", "2b", 0, 0.7469, 0.5], ["F", "4c", 0.1156, 0.9016, 0.8467], ["F", "4c", 0.1652, 0.305, 0.3828], ["F", "4c", 0.2215, 0.6786, 0.0511], ["F", "4c", 0.2278, 0.5861, 0.6049]], "relaxed_in": "r²SCAN", "before_relaxation": {"source": "a calculated one from the Alexandria database", "space_group": "C2", "cell": {"a": 7.636, "b": 11.93, "c": 5.374, "beta": 134.04}, "sites": [["Li", "2a", 0, 0, 0], ["Li", "2b", 0, 0.2383, 0.5], ["Ba", "2a", 0, 0.4939, 0], ["Np", "2b", 0, 0.7469, 0.5], ["F", "4c", 0.1178, 0.9017, 0.8453], ["F", "4c", 0.1714, 0.3053, 0.3883], ["F", "4c", 0.2219, 0.6789, 0.0445], ["F", "4c", 0.2245, 0.586, 0.5997]]}}, "values": {"formation_energy_eV_per_atom": -3.775, "energy_above_hull_meV_per_atom": 22, "cohesive_energy_eV_per_atom": 5.16, "band_gap_eV": 1.71, "gap_is_direct": false, "least_direct_gap_eV": 1.73, "density_g_per_cm3": 5.32, "volume_Å3_per_atom": 14.04, "magnetic_order": "ferromagnetic", "kind_of_order_is_decided_in_this_method": false, "net_moment_μB_per_formula_unit": 3.0, "formation_energy_with_spin_orbit_eV_per_atom": -3.775, "band_gap_with_spin_orbit_eV": 1.52, "dimensions_of_bonding": 3, "is_polar": true, "nearest_neighbours_Å": {"Li–F": 1.89, "Np–F": 2.23, "Ba–F": 2.59}, "neighbours": {"Li1 and Li2": "4 F at 1.89 to 1.93 Å [LiF₄, with angles of 99 to 136°]", "Ba": "8 F at 2.59 to 2.68 Å [BaF₈ triangular dodecahedron]", "Np": "8 F at 2.23 to 2.36 Å [NpF₈ triangular dodecahedron]", "F1, F2, F3 and F4": "1 Li at 1.89 to 1.93 Å, 1 Np at 2.23 to 2.36 Å and 1 Ba at 2.59 to 2.68 Å"}, "shortest_distances_of_other_pairs_Å": {"Li–Ba": 3.74, "Li–Np": 3.74, "Li–Li": 3.86, "Ba–Np": 3.98}, "lowest_mixture_of_other_formulas": [{"formula": "Li2NpF6", "space_group": "P-31m", "share_of_atoms": 0.5, "formation_energy_eV_per_atom": -3.652, "structure_is_from": "OQMD"}, {"formula": "Ba3NpF10", "space_group": "Cmcm", "share_of_atoms": 0.389, "formation_energy_eV_per_atom": -4.162, "structure_is_by_analogy": true}, {"formula": "LiF", "space_group": "Fm-3m", "share_of_atoms": 0.111, "formation_energy_eV_per_atom": -3.171, "structure_is_from": "the Materials Project"}], "energy_above_that_mixture_meV_per_atom": 22}, "notes_on_the_results": {"notes": ["The lowest orders that were compared lie within 1 meV per magnetic atom of each other, so in this method the crystal would order only below about 10 K, if at all, unless other pairs of spins couple more strongly.", "Through its 4 F, each Li shares corners with 4 Ba and 4 Np. Through its 8 F, Ba shares edges with 4 Np, and corners with 8 Li. Through its 8 F, Np shares edges with 4 Ba, and corners with 8 Li.", "The magnetic order is undecided, since the lowest states are too close to rank with confidence.", "The band gap is indirect, from the zone-boundary point k = (1, 0, −0.5) to the zone-boundary point k = (0.5, 0.5, 0). Both edges of the gap belong to the majority spin. The least direct gap within one spin lies at a point near k = (0.6, 0, −0.25). r²SCAN puts the filled 5f levels of neptunium too high and the empty ones too low, so the real gap may be much wider than r²SCAN's, as it was by 1.5 to 2 eV in our tests of three dioxides. Here k is in the reciprocal axes of the conventional cell."]}, "run_times": {"relaxation_and_ground_state": ["The learned potential PET-OMat, first guess at the structure, which DFT may not use (12 atoms): 10 s on 4 vCPUs (Intel Xeon).", "r²SCAN single point, 7 runs: from 18 s (12 atoms, 60 k-points, light settings) to 84 s (12 atoms, 60 k-points, spin-polarised) on 4 vCPUs (Intel Xeon), summing to 5.7 min.", "r²SCAN single point, 4 runs (24 atoms, spin-polarised, light settings): from 20 s (30 k-points) to 30 s (36 k-points) on 16 vCPUs (Intel Xeon), summing to 99 s.", "r²SCAN relaxation, 4 runs (spin-polarised): from 84 s (12 atoms, 245 k-points, 2 steps) to 2.9 min (24 atoms, 120 k-points, 2 steps) on 16 vCPUs (Intel Xeon), summing to 7.4 min.", "r²SCAN single point with band energies, 2 runs (12 atoms, 240 k-points, spin-polarised): 37 s (bands at 124 k-points) and 70 s (bands at 45 k-points) on 16 vCPUs.", "r²SCAN single point with band energies (12 atoms, 32 k-points, bands at 18 k-points, spin-polarised): 45 s on 4 vCPUs (Intel Xeon).", "r²SCAN+SOC single point with band energies, 2 runs (12 atoms, 32 k-points): 79 s (bands at 18 k-points) and 5.0 min (with a search for the band edges over many further k-points) on 16 vCPUs (Intel Xeon).", "Together these used 5.0 vCPU-hours."]}}